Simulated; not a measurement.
{"formula": "Zr3Ge", "space_group": "P4_2/n", "property": "dilute substitutional solute", "of": {"solute": "Ga"}, "method": {"name": "r²SCAN supercell, relaxed in a fixed cell and corrected for its strain", "program": "dft", "known_error": "In pure non-magnetic metals, plain r²SCAN missed 22 measured heats of solution by 0.13 eV on average and up to 0.5, 32 changes of volume by 0.6 Å³ and up to 3.8, with transition metals' the worst, and 18 bindings with a vacancy by 0.07 eV and up to 0.2, and all three heats at saturation were 0.3 to 0.7 eV too high; no compound was checked."}, "notes": ["One atom of Ga took the place of one of Ge or Zr in a supercell of 64 atoms that repeats every 11.0 Å, and the atoms were relaxed in the fixed cell. Each of four unlike sites was calculated.", "An element's sites are numbered in the order in which the structure lists them."], "values": {"replaces": "Ge", "heat_of_solution_from_its_element_eV": -1.52, "chemical_potential_of_the_replaced_atom_for_that_heat_from_its_element_eV": -2.42, "heat_of_solution_at_saturation_eV": 0.14, "change_of_volume_Å3_per_solute_atom": 1.0}, "structure": {"origin_choice": 2, "cell": {"a": 11.108, "c": 5.475}, "sites": [["Zr", "8g", 0.0342, 0.5701, 0.2425], ["Zr", "8g", 0.1106, 0.2229, 0.0287], ["Zr", "8g", 0.1434, 0.6682, 0.7174], ["Ge", "8g", 0.0454, 0.2083, 0.5371]], "relaxed_in": "r²SCAN", "starting_structure": "a calculated one from the Materials Project"}, "ground_state": {"method": "r²SCAN", "program": "dft", "energy_above_hull_meV_per_atom": 8, "magnetic_order": "none"}, "notes_on_the_results": {"notes": ["Its heat of solution on Ge is −1.52 eV, counted from α-Ga (space group Cmce), so dissolving it gives off heat. That is for the growth of the host that favours the solute most, with a chemical potential, counted from the element at 0 K, of −2.42 eV for Ge, in equilibrium with elemental Zr and solid Zr₂Ge (structure by analogy). The heat would be 0.13 eV on Zr1, 0.58 eV on Zr3 and 1.20 eV on Zr2, in the growth that favours each. At saturation the heat on Ge is 0.14 eV, with chemical potentials, counted from the elements at 0 K, of −1.65 eV for Ga and −2.42 eV for Ge, in equilibrium with solid Zr₂Ge (structure by analogy) and solid Zr₄GaGe (structure by analogy). That heat depends on how stable solid Zr₂Ge and solid Zr₄GaGe really are, for which only a predicted structure was used. The higher the heat at saturation, the less dissolves.", "With the Ga on Ge, relaxing moves the nearest atoms: 9 Zr by 0.01 Å outwards on average. The Ga ends 0.02 Å off the site, and as nearest neighbours has 9 Zr at 2.79 to 2.95 Å. By the cell's stress and the host's bulk modulus, each atom of Ga would swell the crystal by 1.0 Å³, or 5% of a mean atom's volume. This state has no moments, and no run started with one on the solute.", "On Zr1 the Ga would change the volume by −5.5 Å³, and has 3 Ge at 2.76 to 3.32 Å and 10 Zr at 2.94 to 3.55 Å. On Zr3 it would change the volume by −4.7 Å³, and has 2 Ge at 2.71 to 3.24 Å and 8 Zr at 2.91 to 3.46 Å. On Zr2 it would change the volume by −3.7 Å³, and has 4 Ge at 2.83 to 2.99 Å and 7 Zr at 3.00 to 3.31 Å.", "No site between the atoms was calculated. Each cell was relaxed again after the Ga had been pushed 0.3 Å off its place, so that no symmetry could hold it. That gained no more than 0.02 eV. A lower form may still have been missed. Zero-point motion and the entropy of vibrations are left out."]}, "run_times": {"this_property": ["Choice of a supercell: 3 s on 16 vCPUs (Intel Xeon).", "r²SCAN single point (32 atoms, 216 k-points): 95 s on 4 vCPUs (Intel Xeon 6975P-C).", "r²SCAN single point, 9 runs: from 29 s (32 atoms, 216 k-points) to 18 min (64 atoms, 3×3×3 k-mesh, spin-polarised) on 16 vCPUs (AMD EPYC), summing to 76 min.", "r²SCAN single point (64 atoms, 108 k-points, spin-polarised): 18 min on 32 vCPUs (AMD EPYC).", "r²SCAN relaxation in a fixed cell, 13 runs (64 atoms, 3×3×3 k-mesh): from 1.9 min (4 steps) to 13 min (spin-polarised, 7 steps) on 16 vCPUs (AMD EPYC), summing to 54 min.", "Together these used 44 vCPU-hours.", "Its runs, timed or not, include those on the perfect crystal, but not any shared ones behind its elements' energies and its competing phases."]}}